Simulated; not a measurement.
{"formula": "Mg5Pd2", "space_group": "P6_3/mmc", "property": "Bader charges", "method": {"name": "r²SCAN, with Bader's analysis of the density", "program": "our DFT code", "known_error": "In our tests on over 100 crystals, our DFT code's and VASP's mean charges of an element differed by 0.01 e in the median, and by about 0.3 e at most, in perchlorates, where our DFT code's match a calculation with all the electrons."}, "notes": ["Sites are numbered by element in the order of the structure's list, and are given only where an element's atoms differ by 0.05 e or more.", "A Bader charge is not an oxidation state: in a salt it's usually smaller, and in an alloy it also counts how the atoms share the space.", "Our own script averages the atoms' charges, and gives any maximum of the density on a bond between two like atoms of a non-metal or metalloid to those atoms.", "Electrons between the atoms, as in an electride, count as an atom's unless the density has a maximum there."], "caution": "The crystal's structure or ground state is in some doubt; see the notes after the results.", "structure": {"cell": {"a": 8.667, "c": 8.125}, "sites": [["Mg", "2a", 0, 0, 0], ["Mg", "6h", 0.5403, 0.0806, 0.25], ["Mg", "12k", 0.1931, 0.3862, 0.0627], ["Pd", "2c", "1/3", "2/3", 0.25], ["Pd", "6h", 0.8772, 0.7544, 0.25]], "relaxed_in": "r²SCAN", "starting_structure": "a measured one from the Crystallography Open Database"}, "values": {"mean_charges_e": {"Mg": 1.42, "Pd": -3.56}, "charges_of_unlike_sites_e": {"Mg1": 1.52, "Mg2": 1.38, "Mg3": 1.43, "Pd1": -3.73, "Pd2": -3.5}, "mean_basin_volumes_Å3": {"Mg": 8.0, "Pd": 46.2}}, "ground_state": {"method": "r²SCAN", "program": "our DFT code", "energy_above_hull_meV_per_atom": 0, "magnetic_order": "none"}, "notes_on_the_results": {"notes": ["The remaining notes are on the crystal's structure and ground state.", "Learned potentials relaxed some other structures of this formula and put them higher, and DFT didn't calculate them, so one may still be lower."]}, "run_times": {"this_property": ["Our DFT code, r²SCAN single point with Bader charges (28 atoms, 6×6×6 k-mesh): 26 s on 16 vCPUs (AMD EPYC)."]}}